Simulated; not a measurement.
{"formula": "Y2GeTe4", "space_group": "C2/m", "property": "relaxed structure and formation energy", "method": {"name": "r²SCAN+rVV10", "program": "dft", "known_error": "On compounds with a large volume per atom in our tests, it missed measured formation enthalpies by 0.06 eV per atom and volumes by 1.7% on average. Its competing phases and elements may have used any of our builds. Put on one zero, their energies agreed within 0.13 meV per atom in nine of ten, but about one magnetic run in fifty ended in another state."}, "notes": ["A learned potential took the relaxation's first steps, and DFT finished it. No distortion of lower symmetry was looked for, except any that an order of spins or orbitals brings, so the crystal may be unstable against one.", "The values with spin–orbit coupling rest on a further run, with no atom moved. All the others leave it out.", "The hull is built from a list of measured and predicted phases of these elements, in the same method. Most of those were relaxed by a learned potential and then loosely by DFT, which in a few left the potential's cell as it was.", "In our tests the cohesive energies of 22 transition metals missed by 0.4 eV per atom on average, and a compound carries its elements' errors in proportion.", "A label such as Te1 counts that element's sites, in the structure's order.", "The formation energy is relative to hcp Y (ferromagnetic in r²SCAN+rVV10, unlike the real metal; the moments lower that metal by about 40 meV per Y atom), diamond Ge and trigonal Te.", "Our list of phases has no other structure of this formula, so none was compared.", "Without spin–orbit coupling, a narrow gap in r²SCAN+rVV10 of a compound of Sb, Te, Hg or Tl can be too wide as well as too narrow.", "With spin–orbit coupling a gap in r²SCAN+rVV10 is usually too narrow, so it needn't be nearer the real one than the gap without."], "structure": {"cell": {"a": 15.7, "b": 4.319, "c": 7.574, "beta": 117.35}, "sites": [["Y", "4i", 0.2629, 0, 0.2776], ["Ge", "2a", 0, 0, 0], ["Te", "4i", 0.1155, 0, 0.4425], ["Te", "4i", 0.371, 0, 0.0257]], "relaxed_in": "r²SCAN+rVV10", "before_relaxation": {"source": "a calculated one from the Alexandria database", "space_group": "C2/m", "cell": {"a": 15.918, "b": 4.347, "c": 7.621, "beta": 117.13}, "sites": [["Y", "4i", 0.2624, 0, 0.2776], ["Ge", "2a", 0, 0, 0], ["Te", "4i", 0.117, 0, 0.4433], ["Te", "4i", 0.3701, 0, 0.0243]]}}, "values": {"formation_energy_eV_per_atom": -1.151, "energy_above_hull_meV_per_atom": 72, "cohesive_energy_eV_per_atom": 4.4, "band_gap_eV": 0.96, "gap_is_direct": false, "least_direct_gap_eV": 1.18, "density_g_per_cm3": 5.54, "volume_Å3_per_atom": 32.58, "magnetic_order": "none", "formation_energy_with_spin_orbit_eV_per_atom": -1.143, "band_gap_with_spin_orbit_eV": 0.86, "least_direct_gap_with_spin_orbit_eV": 1.0, "dimensions_of_bonding": 3, "is_polar": false, "nearest_neighbours_Å": {"Ge–Te": 2.99, "Y–Te": 3.01}, "neighbours": {"Y": "6 Te at 3.01 to 3.15 Å [YTe₆ octahedron, angles 86 to 95°]", "Ge": "6 Te (2 at 2.99 and 4 at 3.03 Å) [GeTe₆ octahedron]", "Te1": "1 Ge at 2.99 Å and 3 Y (2 at 3.01 and 1 at 3.09 Å)", "Te2": "2 Ge at 3.03 Å and 3 Y (1 at 3.08 and 2 at 3.15 Å)"}, "shortest_distances_of_other_pairs_Å": {"Y–Ge": 3.67}, "lowest_mixture_of_other_formulas": [{"formula": "Y2Te3", "space_group": "Fddd", "share_of_atoms": 0.714, "formation_energy_eV_per_atom": -1.685, "structure_is_from": "the Materials Project"}, {"formula": "GeTe", "space_group": "R-3m", "share_of_atoms": 0.286, "formation_energy_eV_per_atom": -0.069, "structure_is_from": "Alexandria"}], "energy_above_that_mixture_meV_per_atom": 72}, "notes_on_the_results": {"notes": ["Through its 6 Te, Y shares a face with 1 Ge, edges with 6 Y, and corners with 6 Ge. Through its 6 Te, Ge shares faces with 2 Y, edges with 2 Ge, and corners with 12 Y.", "No moments survive from a start with parallel spins.", "The band gap is indirect, from a point near k = (0.89, 0.08, 0.02) to the zone-boundary point k = (0.5, 0.5, −0.5). The least direct gap lies at Γ. Here k is in the reciprocal axes of the conventional cell."]}, "run_times": {"relaxation_and_ground_state": ["The learned potential PET-MAD, first guess at the structure, which DFT may not use (7 atoms): 10 s on 4 vCPUs (Intel Xeon).", "r²SCAN+rVV10 single point, 3 runs (7 atoms): from 9 s (24 k-points) to 15 s (200 k-points) on 4 vCPUs (AMD EPYC), summing to 39 s.", "r²SCAN+rVV10 relaxation (7 atoms, 48 k-points, 6 steps): 23 s on 4 vCPUs (AMD EPYC).", "r²SCAN+rVV10 single point with band energies (7 atoms, 48 k-points, bands at 92 k-points): 9 s on 16 vCPUs (AMD EPYC).", "r²SCAN+rVV10 single point with band energies, 2 runs (7 atoms, 48 k-points): 10 s (bands at 15 k-points) and 11 s (bands at 38 k-points) on 4 vCPUs (AMD EPYC).", "r²SCAN+rVV10+SOC single point with band energies, 2 runs (7 atoms, 24 k-points): 7 s (bands at 11 k-points) and 12 s (with a search for the band edges over many further k-points) on 16 vCPUs.", "Together these used 14 vCPU-minutes."]}}